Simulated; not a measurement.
{"formula": "Cs2Pt", "space_group": "P6_3/mmc", "property": "elastic stiffness", "method": {"name": "r²SCAN, from the stresses under strains of about 1% with the atoms relaxed, at 0 K", "program": "dft", "known_error": "In our tests of r²SCAN on semiconductors and insulators without moments, the bulk modulus was typically 6% from the measured one (167 crystals), and the shear modulus 4%, mostly too high (57)."}, "notes": ["The constants are the independent ones, in Voigt's notation, with x along a and y in the plane of a and b.", "The first three moduli are a polycrystal's, as Hill's means of Reuss's and Voigt's bounds, and they give the sound speeds and the Debye temperature. The hydrostatic bulk modulus is a single crystal's, in the limit of zero pressure. The minimum conductivity is Cahill's estimate of what vibrations alone would carry in the same solid fully disordered, at high temperature, and isn't the crystal's.", "An elastically stable crystal can still have unstable vibrations.", "The values leave out spin–orbit coupling.", "The remaining notes are on the crystal's structure and ground state.", "A real form can lie above another if it is made at high pressure or temperature. DFT can also misrank two forms, as r²SCAN puts rutile above anatase, and hcp Co above bcc.", "In an intermetallic compound, boride, carbide or silicide of a transition metal, the gap in r²SCAN can be too wide as well as too narrow.", "With spin–orbit coupling a gap in r²SCAN is usually too narrow, so it needn't be nearer the real one than the gap without."], "values": {"bulk_modulus_GPa": 16.8, "shear_modulus_GPa": 6.5, "young_modulus_GPa": 17.2, "poisson_ratio": 0.33, "elastically_stable": true, "elastic_constants_GPa": {"C11": 29.4, "C12": 22.5, "C13": 9.6, "C33": 19.5, "C44": 10.7}, "density_g_per_cm3": 6.71, "hydrostatic_bulk_modulus_GPa": 15.7, "bulk_modulus_bounds_GPa": [15.7, 18.0], "shear_modulus_bounds_GPa": [5.5, 7.4], "universal_anisotropy_index": 1.8, "bulk_over_shear_modulus": 2.6, "young_moduli_along_x_y_z_GPa": [11.9, 11.9, 15.9], "linear_compressibilities_along_x_y_z_per_TPa": [12.0, 12.0, 39.5], "longitudinal_sound_speed_km_per_s": 1.95, "transverse_sound_speed_km_per_s": 0.98, "mean_sound_speed_km_per_s": 1.1, "debye_temperature_K": 97, "minimum_lattice_thermal_conductivity_W_per_m_K": 0.19}, "structure": {"cell": {"a": 5.776, "c": 7.898}, "sites": [["Cs", "2a", 0, 0, 0], ["Cs", "2c", "1/3", "2/3", 0.25], ["Pt", "2d", "1/3", "2/3", 0.75]], "relaxed_in": "r²SCAN", "starting_structure": "a calculated one from the Materials Project"}, "ground_state": {"method": "r²SCAN", "program": "dft", "energy_above_hull_meV_per_atom": 66, "magnetic_order": "none"}, "notes_on_the_results": {"notes": ["The remaining notes are on the crystal's structure and ground state.", "Another structure of this formula, one from our own calculations in space group Pnma, lies 35 meV per atom below the crystal."]}, "run_times": {"this_property": ["r²SCAN relaxation in a fixed cell for the elastic constants, 5 runs (6 atoms, 100 k-points): from 9 s (1 step) to 21 s (3 steps) on 4 vCPUs (AMD EPYC), summing to 70 s."]}}